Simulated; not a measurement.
{"formula": "Au2InBi", "space_group": "Pmmn", "property": "optical response and colour of a metal", "method": {"name": "r²SCAN", "program": "dft", "known_error": "In our tests on 21 metals, its reflectance near 633 nm missed the measured one by 4 percentage points in the median, but by 19 to 28 in copper, TiN and AuAl₂, and in an earlier test by 38 in VN."}, "notes": ["The spectrum is that of independent particles, without local fields or spin–orbit coupling. The free electrons' damping isn't calculated, but taken as 0.1 eV. The transitions between bands are smeared by 0.1 eV, and their lifetimes, which would smooth peaks and dips, are left out.", "A reflectance is a flat surface's at normal incidence, and the colour is that of its mirror reflection in daylight. They and ε are means over polarisations. The film is free-standing and has that mean ε, and the sunlight is AM1.5G. The sphere is far smaller than the wavelength, and a value for a range is a mean over photon energy.", "r²SCAN puts the filled d bands of Au too high, so any transitions from them begin too low, in a true metal by some tenths of an eV.", "The lowest plasmon is taken as the first energy at which ε₁ rises through zero with an ε₂ under 2, or under 5 if that zero is sharp. The strongest peak of energy loss can lie far higher. Over 8 eV ε₁ often grazes zero, so the plasmon can be many eV wide, and another zero could have counted. Its energy hasn't been tested against measurement."], "caution": "The crystal's structure or ground state is in some doubt; see the notes after the results.", "structure": {"origin_choice": 2, "cell": {"a": 4.412, "b": 5.556, "c": 7.846}, "sites": [["Au", "4e", 0.25, 0.5024, 0.2331], ["In", "2a", 0.25, 0.25, 0.9188], ["Bi", "2b", 0.25, 0.75, 0.5808]], "relaxed_in": "r²SCAN", "starting_structure": "a guess, made by putting other elements into another crystal's structure, and relaxing or resizing it with learned potentials"}, "values": {"unscreened_plasma_energy_of_free_electrons_eV": 5.79, "least_unscreened_plasma_energy_over_polarisations_eV": 5.48, "polarisation_of_plasmon_and_onset": "along a", "lowest_plasmon_eV": 10.47, "interband_onset_eV": null, "reflectance_percent": {"450 nm": 70, "550 nm": 75, "633 nm": 78, "650 nm": 78}, "permittivity_at_633_nm": {"ε1": -22, "ε2": 19}, "interband_ε2": {"0.5 eV": 102, "0.75 eV": 90, "1 eV": 57, "1.25 eV": 47, "1.5 eV": 38, "2 eV": 18, "3 eV": 8.2, "5 eV": 4.6}, "plasmonic_quality_−ε1/ε2_at_633_nm": 1.1, "colour_CIELAB": {"L*": 90, "a*": -1, "b*": 4, "C*": 5}, "sunlight_absorbed_by_an_opaque_piece_percent": 24, "daylight_through_a_10_nm_film_percent": 22, "width_of_hyperbolic_range_eV": 0.0, "absorption_of_a_small_sphere_in_water_um2_per_um3": {"400 to 700 nm": 15, "700 to 1350 nm": 2.5}, "mean_interband_ε2_from_800_to_2500_nm": 65}, "ground_state": {"method": "r²SCAN", "program": "dft", "energy_above_hull_meV_per_atom": 0, "magnetic_order": "none"}, "notes_on_the_results": {"notes": ["The free electrons' plasma energy is 5.79 eV (6.2 along a, 5.5 along b and 5.7 along c). The plasmon is given for light polarised along a, where the crystal conducts best. With the transitions between bands, the lowest plasmon lies at 10.47 eV, where that polarisation's ε₁ rises through zero and ε₂, with the free electrons' part, is 1.6.", "For light polarised along a, the ε₂ of the transitions between bands is already over 1 at 0.3 eV, the lowest energy that is looked at, so no onset is given. A clear window, in which it stays under 1 just above the plasmon, is looked for only where the plasmon lies under 5 eV.", "At 633 nm, depending on the polarisation, it reflects 77% along a, 76% along b and 80% along c, a contrast of 4 points.", "The absorption of a small sphere of it in water has no strong, clear peak between 0.5 and 5 eV, but rises to 114 μm² per μm³ by 5 eV. The sphere's plasmon needs ε₁ near −3.5 and a small ε₂.", "The remaining notes are on the crystal's structure and ground state.", "Learned potentials relaxed some other structures of this formula and put them higher, and DFT didn't calculate them, so one may still be lower."]}, "run_times": {"this_property": ["r²SCAN single point with independent-particle optics (8 atoms, 300 k-points, 75-point k-mesh for the optics, 122 bands, k·p interpolation between the k-points): 74 s on 4 vCPUs (AMD EPYC)."]}}